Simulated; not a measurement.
{"formula": "HfTiO4", "space_group": "P-1", "property": "Bader charges", "method": {"name": "r²SCAN, with Bader's analysis of the density", "program": "our DFT code", "known_error": "In our tests on over 100 crystals, our DFT code's and VASP's mean charges of an element differed by 0.01 e in the median, and by about 0.3 e at most, in perchlorates, where our DFT code's match a calculation with all the electrons."}, "notes": ["Sites are numbered by element in the order of the structure's list, and are given only where an element's atoms differ by 0.05 e or more.", "A Bader charge is not an oxidation state: in a salt it's usually smaller, and in an alloy it also counts how the atoms share the space.", "Our own script averages the atoms' charges, and gives any maximum of the density on a bond between two like atoms of a non-metal or metalloid to those atoms.", "The values leave out spin–orbit coupling.", "The remaining notes are on the crystal's structure and ground state.", "In a wide-gap oxide of Ti, V, Nb, Ta, Mo or W, the gap in r²SCAN is typically 0 to 15% below the measured edge of absorption, by our tests."], "values": {"mean_charges_e": {"Hf": 2.74, "Ti": 2.36, "O": -1.27}, "charges_of_unlike_sites_e": {"O1": -1.24, "O2": -1.28, "O3": -1.32, "O4": -1.25}, "mean_basin_volumes_Å3": {"Hf": 9.9, "Ti": 7.0, "O": 12.1}}, "structure": {"cell": {"a": 4.88, "b": 5.021, "c": 5.354, "alpha": 94.65, "beta": 92.22, "gamma": 94.22}, "sites": [["Hf", "2i", 0.0248, 0.2801, 0.2184], ["Ti", "2i", 0.473, 0.2427, 0.6911], ["O", "2i", 0.218, 0.0831, 0.8826], ["O", "2i", 0.2474, 0.5915, 0.0779], ["O", "2i", 0.2557, 0.524, 0.5628], ["O", "2i", 0.291, 0.0434, 0.3849]], "relaxed_in": "r²SCAN", "starting_structure": "an ordered model of a disordered alloy, made by putting other elements into a structure from the Materials Project or the Crystallography Open Database and relaxing it with the learned potential PET-OMat"}, "ground_state": {"method": "r²SCAN", "program": "our DFT code", "energy_above_hull_meV_per_atom": 16, "magnetic_order": "none"}, "run_times": {"this_property": ["Our DFT code, r²SCAN single point with Bader charges (12 atoms, 320 k-points): 12 s on 16 vCPUs (AMD EPYC)."]}}